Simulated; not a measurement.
{"property": "binding of a point defect to a dislocation", "host": "AlP", "host_structure": "zinc-blende", "dislocation": "30° Shockley partial", "burgers_vector": "1/6⟨112⟩, 2.24 Å long", "line": "⟨110⟩", "glide_plane": "{111}", "core": "P core", "form": "glide set, with its core atoms paired along the line", "defect": "interstitial O", "series": ["Interstitials at the 30° Shockley partial (P core) in AlP, by defect", "Interstitial O at the dislocations of AlP, by dislocation"], "definition": "The defect's energy in the perfect crystal less that at its best place found at the core, each over the same cell without it, so that a positive value means attraction. The defect is defined by the atoms added and removed, and may take any shape. The main value has the Fermi level at the middle of each method's own gap, and on each side the charge that HSE06 makes stable there, among those found. The cores' own bands keep their filling.", "cell": "A periodic cell of 576 atoms, 15.5 Å long along the line, has two straight dislocations of opposite sign, joined by a ribbon of intrinsic stacking fault. Each lies 19 Å from the nearest other, and the cell was strained to cancel its mean stress, except along the line. The two cores are chemically unlike, and can carry opposite charges, which shifts each one's electrostatic potential. One dislocation takes the defect.", "method": "Plane-wave PAW DFT in our DFT code, at 0 K, with no vibrations or spin–orbit coupling. Every run has a cutoff of 330 eV (the middle of its fade, and below the program's default for many elements) and Gaussian smearing of 0.01 eV. r²SCAN relaxed the structures, at its own lattice. The values in HSE06 and a dielectric-dependent r²SCAN hybrid (13.6% exact exchange, which is 1/ε∞ in r²SCAN) are single points on those. Each supercell's energy follows our DFT code's search for lower electronic states, magnetic ones included. The reference is a perfect supercell of 576 atoms with the same length along the line. Forces are under 0.02 eV/Å, at the k-point (¼, ¼, ¼). Charged cells have Kumagai and Oba's correction, with r²SCAN's static permittivity (a mean of 9.5), and the two cells are aligned by the potential at the atoms farthest from the cores. A charge counts only where our own test finds its carriers bound to the defect, and not spread through the cell or along a core. A carrier that only a hybrid's own relaxation would trap is missed.", "search": "At the core the learned potential PET-MAD made 96 relaxations, from unlike hollows and other places and from random leaps. At each charge of the main search another learned potential relaxed 76 starts. In 112 more in all, the interstitial had changed places with a near atom. DFT relaxed 20 structures: the lowest of those, and at other charges its own lowest and some with a bond opened. The perfect crystal was searched likewise, with 8 in DFT.", "known_errors": "This kind of calculation missed its small check against measurements. In Si, r²SCAN binds neutral O 44% and neutral B 90% more strongly than measured, and neutral Au 53% more weakly, though measurements average over sites. A weaker check of sites, mostly against images of nitride alloys, passed with 9 of 10: in eight cases in GaN, AlN and diamond (four from one experiment) r²SCAN puts the solute on the observed side of the core, as its size alone would, and in GaN it picks the dislocation that gathers more Al, but not the one that gathers more Mg. Binding energies in other hosts, and the charge levels, are unchecked. In 15 repeats, a cell with 1.8 times the atoms changed r²SCAN's binding by 0.025 eV (3%) on average, and by up to 0.08 eV (20%) for a charged dopant in GaAs. In 5, a longer line changed it by 0.016 eV (1%) on average. In 29 random cases, two searches from different seeds, one twice as wide and neither with exchanges of atoms, gave main values within 0.05 eV in 25. For a vacancy and an interstitial in SiC they differed by 0.6 and 0.7 eV (19 and 66%). In 6 cases the energy at some charge differed by over 0.1 eV, so the other charges and the levels are less sure. On 67 bindings in 14 semiconductors, r²SCAN in VASP differed by 0.024 eV (2%) on average, and at most by 0.18 eV (43%), for Cu in InP. That leaves out five in which VASP ended in another spin state, and those in which it gave no value. In 58 tests of r²SCAN, PBEsol and RPBE on small cells, these settings gave forces within 0.5% of those at 600 eV with the default cores.", "doubts": ["Some of these results are doubtful; see the notes after them."], "charge": {"at_the_core": 0, "in_the_perfect_crystal": 0}, "binding_energy_eV": {"r²SCAN": 0.9, "HSE06": 0.86, "dielectric-dependent r²SCAN hybrid": 0.9}, "agreement": "All find attraction. They span 0.04 eV, or 5% of their mean size.", "by_charge": {"+2": {"r²SCAN at the core": "changes the other dislocation's bonds, probably by passing carriers to it", "r²SCAN in the perfect crystal": "leaves holes in a band"}, "0": {"r²SCAN at the core": "1 P + 1 Al at 1.59–1.74 Å, 0.0 μB", "r²SCAN in the perfect crystal": "1 P + 1 Al at 1.59–1.69 Å, 0.0 μB", "binding_eV": {"r²SCAN": 0.9, "HSE06": 0.86}}, "−1": {"r²SCAN at the core": "1 P + 1 Al at 1.58–1.74 Å, 1.0 μB", "r²SCAN in the perfect crystal": "4 Al at 1.87–1.98 Å, 1.0 μB, and metastable, as freeing carriers to a band gains 0.31 eV"}, "−2": {"r²SCAN at the core": "2 Al at 1.75 Å, 0.0 μB", "r²SCAN in the perfect crystal": "4 Al at 1.95–1.96 Å, 0.0 μB", "binding_eV": {"r²SCAN": 1.41, "HSE06": 1.33}}}, "charge_levels": {"about": "Transitions between the charges that count, in eV above the perfect crystal's valence edge, so with no shallow, hydrogen-like ones. HSE06 has only the charges that r²SCAN makes stable, or nearly so, in or near its gap, at the core or in the crystal. The core's are given only within the window in which the clean core stays neutral, as judged by the clean array's bands and by opening a bond to trap two carriers.", "r²SCAN": {"crystal's_gap": 1.92, "in_the_perfect_crystal": {"0/−2": 1.35}, "window": [1.04, 1.38], "at_the_core": {"0/−2": 1.09}, "binding_eV_with_the_Fermi_level_at_the_window's_ends": [0.9, 1.41]}, "HSE06": {"crystal's_gap": 2.28, "in_the_perfect_crystal": {"0/−2": 1.7}, "window": [1.08, 1.72], "at_the_core": {"0/−2": 1.47}, "binding_eV_with_the_Fermi_level_at_the_window's_ends": [0.86, 1.32]}}, "by_place": {"about": "r²SCAN's binding at each unlike place that it relaxed, with the charge 0 there and in the perfect crystal. It leaves out 1 where the defect didn't hold that charge or the other dislocation changed, which may be lower.", "columns": ["x from the core's middle (Å)", "y", "the clean site's volume (% over the crystal's)", "nearest atoms", "binding (eV)"], "rows": [[-0.8, 0.1, 2.8, "1 P + 1 Al at 1.59–1.74 Å", 0.9], [0.5, 3.1, 5.0, "2 Al at 1.70–1.71 Å", 0.83], [0.9, 2.5, 4.9, "1 P + 1 Al at 1.61–1.73 Å", 0.82], [0.4, -1.2, 2.3, "1 P + 2 Al at 1.73–1.94 Å", 0.78], [0.9, 2.5, 2.9, "1 P + 1 Al at 1.61–1.72 Å", 0.76]]}, "structures_in_r²SCAN": {"about": "Of the main states. Atoms are given in Å from the guest, with z along the line, and at the core y normal to {111}. The crystal's nearest neighbours are 2.37 Å apart. An interstitial's clean site is the six nearest atoms of the clean cell. A Löwdin charge depends on its basis, and suits only a comparison of the two places.", "clean_core": {"period_ang": 7.75, "in_7.75_ang_of_line": {"rings_of_3_4_5_or_7_atoms": {"5": 3}, "atoms_without_their_four_usual_neighbours": {"P bonded to 3 Al and 1 P": 2}}, "shortest_and_longest_bonds_ang": {"Al–P": [2.32, 2.46], "P–P": [2.28, 2.28]}, "least_and_greatest_bond_angle_deg": [90, 125]}, "at_the_core": {"ang_from_the_core's_middle": 0.8, "side": "level with its middle", "clean_site's_Voronoi_volume_percent_over_the_crystal's": 2.8, "electron's_potential_energy_at_the_clean_site_over_the_far_atoms'_eV": -0.53, "nearest_atoms": "1 P + 1 Al at 1.59–1.74 Å", "host_atoms_that_moved_over_0.3_bonds": 0, "Lowdin_charge_e": -0.77, "moment_added_to_the_cell_muB": 0.0, "atoms": ["O 0.00 0.00 0.00", "P 0.87 -0.99 -0.88", "Al -1.65 0.34 0.42", "Al 2.88 0.14 -0.48", "P -1.25 2.64 0.82", "P -2.71 -0.61 -1.51", "Al 0.57 -3.23 -0.12", "P 0.60 -0.81 -3.14", "P 2.33 2.45 -0.78", "P -2.57 -0.61 2.36", "Al 1.10 3.22 1.09", "Al -1.53 0.20 -3.37", "P 3.64 -0.63 1.64", "P -1.17 2.55 -3.06", "P -1.68 -3.82 0.20"]}, "in_the_perfect_crystal": {"nearest_atoms": "1 P + 1 Al at 1.59–1.69 Å", "host_atoms_that_moved_over_0.3_bonds": 0, "Lowdin_charge_e": -0.8, "moment_added_to_the_cell_muB": 0.0, "relaxation_volume_from_the_cell's_pressure_ang3": 12.3, "atoms": ["O 0.00 0.00 0.00", "P 0.03 1.57 -0.24", "Al 0.03 -1.67 -0.23", "Al -1.13 2.08 1.74", "P 1.19 -2.23 1.74", "Al 2.34 2.04 -0.26", "P -2.26 -2.20 -0.27", "Al -1.12 2.01 -2.26", "P 1.17 -2.16 -2.23", "P 0.03 1.10 3.58", "Al 0.03 -1.29 3.59", "P -3.29 1.10 1.67", "P 3.36 1.09 1.66", "Al -3.29 -1.29 1.67", "Al 3.37 -1.30 1.67", "P -3.30 1.08 -2.19", "P 3.37 1.10 -2.18", "Al -3.31 -1.30 -2.19", "Al 3.37 -1.29 -2.18", "P 0.03 1.09 -4.12"]}}, "notes_on_the_results": {"doubts": ["In r²SCAN the clean cell would itself take up charge at that Fermi level, so the neutral line isn't the true reference there."]}, "run_times": ["r²SCAN relaxation of the host alone in the dipole's cell, with a search for lower electronic states, in our DFT code (576 atoms): 26 s on one H100.", "a search of a defect's sites and shapes, with the learned potential PET-MAD, 2 runs (576 atoms): 462 to 557 s each on 16 vCPUs (AMD EPYC 9755).", "r²SCAN relaxation of the defect in the dipole's cell, with a search for lower electronic states, in our DFT code, 20 runs (577 atoms): 28 to 134 s each on one H100.", "relaxations with a learned potential, and not DFT, 12 runs (577 atoms): 6 to 22 s each on one shared H100.", "r²SCAN relaxation of the host after the guest has left, in the dipole's cell, with a search for lower electronic states, in our DFT code (576 atoms): 32 s on one H100.", "HSE06 single point of the defect in the dipole's cell, with a search for lower electronic states, in our DFT code, 3 runs (577 atoms): 50 to 51 s each on one H100.", "HSE06 single point of the host alone in the dipole's cell, with a search for lower electronic states, in our DFT code (576 atoms): 45 s on one H100.", "r²SCAN relaxation of carriers that the clean core traps, in the dipole's cell, with a search for lower electronic states, in our DFT code, 2 runs (576 atoms): 28 to 35 s each on one H100.", "HSE06 single point of carriers that the clean core traps, in the dipole's cell, with a search for lower electronic states, in our DFT code (576 atoms): 48 s on one H100.", "dielectric-dependent r²SCAN hybrid single point of the defect in the dipole's cell, with a search for lower electronic states, in our DFT code (577 atoms): 68 s on one H100.", "dielectric-dependent r²SCAN hybrid single point of the host alone in the dipole's cell, with a search for lower electronic states, in our DFT code (576 atoms): 65 s on one H100.", "r²SCAN relaxation of the host alone in the perfect supercell, with a search for lower electronic states, in our DFT code (576 atoms): 24 s on one H100.", "r²SCAN relaxation of the defect in the perfect supercell, with a search for lower electronic states, in our DFT code, 8 runs (577 atoms): 28 to 218 s each on one H100.", "HSE06 single point of the defect in the perfect supercell, with a search for lower electronic states, in our DFT code, 2 runs (577 atoms): 51 to 53 s each on one H100.", "HSE06 single point of the host alone in the perfect supercell, with a search for lower electronic states, in our DFT code (576 atoms): 44 s on one H100.", "dielectric-dependent r²SCAN hybrid single point of the defect in the perfect supercell, with a search for lower electronic states, in our DFT code (577 atoms): 70 s on one H100.", "dielectric-dependent r²SCAN hybrid single point of the host alone in the perfect supercell, with a search for lower electronic states, in our DFT code (576 atoms): 68 s on one H100."]}